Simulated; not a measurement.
{"formula": "Sc2IrZn", "space_group": "P4/mmm", "property": "Bader charges", "method": {"name": "r²SCAN, with Bader's analysis of the density", "program": "our DFT code", "known_error": "In our tests on over 100 crystals, our DFT code's and VASP's mean charges of an element differed by 0.01 e in the median, and by about 0.3 e at most, in perchlorates, where our DFT code's match a calculation with all the electrons."}, "notes": ["A Bader charge is not an oxidation state: in a salt it's usually smaller, and in an alloy it also counts how the atoms share the space.", "Our own script averages the atoms' charges, and gives any maximum of the density on a bond between two like atoms of a non-metal or metalloid to those atoms.", "Electrons between the atoms, as in an electride, count as an atom's unless the density has a maximum there.", "The values leave out spin–orbit coupling."], "structure": {"cell": {"a": 3.21, "c": 6.779}, "sites": [["Sc", "2g", 0, 0, 0.2396], ["Ir", "1c", 0.5, 0.5, 0], ["Zn", "1d", 0.5, 0.5, 0.5]], "relaxed_in": "r²SCAN", "starting_structure": "a calculated one from the Open Quantum Materials Database"}, "values": {"mean_charges_e": {"Sc": 1.56, "Ir": -1.96, "Zn": -1.16}, "mean_basin_volumes_Å3": {"Sc": 10.7, "Ir": 26.1, "Zn": 22.4}}, "ground_state": {"method": "r²SCAN", "program": "our DFT code", "energy_above_hull_meV_per_atom": 7, "magnetic_order": "none"}, "run_times": {"this_property": ["Our DFT code, r²SCAN single point with Bader charges (4 atoms, 3,072 k-points): 15 s on 4 vCPUs (AMD EPYC)."]}}